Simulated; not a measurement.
{"formula": "La2RuAl3", "space_group": "P6_3/mmc", "property": "optical response and colour of a metal", "method": {"name": "r²SCAN", "program": "dft", "known_error": "In our tests on 21 metals, its reflectance near 633 nm missed the measured one by 4 percentage points in the median, but by 19 to 28 in copper, TiN and AuAl₂, and in an earlier test by 38 in VN."}, "notes": ["The spectrum is that of independent particles, without local fields or spin–orbit coupling. The free electrons' damping isn't calculated, but taken as 0.1 eV. The transitions between bands are smeared by 0.1 eV, and their lifetimes, which would smooth peaks and dips, are left out.", "A reflectance is a flat surface's at normal incidence, and the colour is that of its mirror reflection in daylight. They and ε are means over polarisations. The film is free-standing and has that mean ε, and the sunlight is AM1.5G. The sphere is far smaller than the wavelength, and a value for a range is a mean over photon energy.", "r²SCAN misplaces the f levels of La, so the transitions from or to them are unreliable.", "The lowest plasmon is taken as the first energy at which ε₁ rises through zero with an ε₂ under 2, or under 5 if that zero is sharp. The strongest peak of energy loss can lie far higher. Over 8 eV ε₁ often grazes zero, so the plasmon can be many eV wide, and another zero could have counted. Its energy hasn't been tested against measurement."], "values": {"unscreened_plasma_energy_of_free_electrons_eV": 2.77, "least_unscreened_plasma_energy_over_polarisations_eV": 2.26, "polarisation_of_plasmon_and_onset": "across c", "lowest_plasmon_eV": 13.66, "interband_onset_eV": null, "reflectance_percent": {"450 nm": 57, "550 nm": 56, "633 nm": 55, "650 nm": 56}, "permittivity_at_633_nm": {"ε1": 4.4, "ε2": 26}, "interband_ε2": {"0.5 eV": 22, "0.75 eV": 41, "1 eV": 41, "1.25 eV": 29, "1.5 eV": 34, "2 eV": 26, "3 eV": 18, "5 eV": 6.7}, "colour_CIELAB": {"L*": 80, "a*": 0, "b*": 0, "C*": 1}, "sunlight_absorbed_by_an_opaque_piece_percent": 42, "daylight_through_a_10_nm_film_percent": 17, "width_of_hyperbolic_range_eV": 0.0, "absorption_of_a_small_sphere_in_water_um2_per_um3": {"400 to 700 nm": 12, "700 to 1350 nm": 3.8}, "mean_interband_ε2_from_800_to_2500_nm": 35}, "structure": {"cell": {"a": 5.721, "c": 8.956}, "sites": [["La", "4f", "1/3", "2/3", 0.0485], ["Ru", "2a", 0, 0, 0], ["Al", "6h", 0.8441, 0.6882, 0.25]], "relaxed_in": "r²SCAN", "starting_structure": "a calculated one from the Alexandria database"}, "ground_state": {"method": "r²SCAN", "program": "dft", "energy_above_hull_meV_per_atom": 0, "magnetic_order": "none"}, "notes_on_the_results": {"notes": ["The free electrons' plasma energy is 2.77 eV (3.0 across c and 2.3 along c). The plasmon is given for light polarised across c, where the crystal conducts best. That polarisation's ε₁ first rises through zero at 0.41 eV, but with an ε₂ of 30 that is too damped to count as a plasmon. The lowest zero that is sharp, or has little loss, is the plasmon at 13.66 eV.", "Up to 8 eV, the mean ε₂ of the transitions between bands has a local peak of 46 at 0.9 eV. For light polarised across c, the ε₂ of the transitions between bands is already over 1 at 0.3 eV, the lowest energy that is looked at, so no onset is given. A clear window, in which it stays under 1 just above the plasmon, is looked for only where the plasmon lies under 5 eV.", "At 633 nm, depending on the polarisation, it reflects 54% across c and 57% along c, a contrast of 3 points.", "The absorption of a small sphere of it in water has no strong, clear peak between 0.5 and 5 eV, but rises to 81 μm² per μm³ by 5 eV. The sphere's plasmon needs ε₁ near −3.5 and a small ε₂.", "From 1.75 eV to 1.88 eV, ε₁ is negative for one polarisation and positive for another, and that is the widest of several such stretches. But to count as hyperbolic it has to be larger in size than ε₂ in both, and no such range is 0.05 eV wide. Within that stretch it comes nearest at 1.84 eV, where ε is −1.1 + 26i across c and 10 + 29i along c."]}, "run_times": {"this_property": ["r²SCAN single point with independent-particle optics (12 atoms, 320 k-points, 131 empty bands): 44 min on 4 vCPUs (AMD EPYC)."]}}